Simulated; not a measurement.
{"material": "amorphous Mg₀.₉Ge₀.₁O₀.₆₇N₀.₂₉ on 4H-SiC", "family": "amorphous insulators on GaN and silicon carbide", "design": {"channel": "4H-SiC", "host": "Mg", "guest": "Ge", "share": 0.1, "nitrogen": 0.3}, "what": "one cell of amorphous Mg₀.₉Ge₀.₁O₀.₆₇N₀.₂₉", "formula": "Mg62Ge7N20O46", "method": "Quenched from the melt with the learned potential PET-MAD, which also gave the vibrations, and relaxed with its cell in r²SCAN (our DFT code). The gap with vibrations is from one snapshot, so its difference from the gap at rest is noisy. A gap is at Γ. It passes over one filled level for every 20 anions, and up to as many empty ones that are spread over fewer than ten atoms. The optical permittivity is from r²SCAN in VASP.", "check_against_measurements": {"summary": "Barriers for holes were compared with 18 photoemission values from three groups, mostly of simple oxides on GaN. A change of insulator within one group's values was 0.63 eV off, against 1.03 eV for predicting no change, but among the metal oxides alone it was hardly better than predicting no change. Barriers for electrons failed the same check (1.6 eV off, no better than no change), and oxynitrides, the interface's own dipole and the other properties are unchecked.", "properties": {"barrier for holes": {"bar": "missed, with an error in a change of 0.63 eV, where 0.5 was allowed and predicting no change gives 1.03", "least_change_taken_as_resolved": "0.65 eV"}}, "failed": {"barrier for electrons": "an error in a change of 1.63 eV, against a bar of 0.50 and 1.60 for predicting no change"}}, "known_limit": "Against 12 measured cases on GaN and SiC, ten of this method's conduction edges were within about 0.8 eV, as often high as low. MgO's was about 3 eV too low, and that of an oxide of Al and Ti 1.5 eV too high. So a change in the barrier for electrons between insulators was no better than predicting none.", "caveats": ["By our own rule, a cell is partly crystallised if its cations' strongest Bragg peak is over half a perfect crystal's. Glassy ones have 0.15 to 0.4 of it, and some lie between.", "The hybrid's gaps of these glasses can miss those of real films by about 2 eV either way. Silica's is 9.9 eV against a measured 8.9 (Afanas'ev and Stesmans, 2000), and MgO's barriers on GaN are 2.3 eV for holes and 0.1 for electrons, against a measured 1.2 and 2.8 (Supardan and colleagues, 2019)."], "quench_ps": 13.8, "partly_crystallised": false, "density_g_cm3": 3.057, "optical_permittivity_zz": 3.473, "gap_ev": {"r2scan": 1.91, "hse06": 2.686, "dielectric_dependent_pbe0": 3.711, "dielectric_dependent_pbe0_with_vibrations": 3.621}, "cations": {"Ge": {"anions_around": 3.857, "median_bond_angstrom": 1.838}, "Mg": {"anions_around": 4.29, "median_bond_angstrom": 2.046}}, "largest_force_left_ev_angstrom": 0.031, "structure_from_learned_potential": {"lattice_angstrom": [[11.779, 0.0, 0.0], [0.0, 11.779, 0.0], [0.0, 0.0, 11.779]], "sites_fractional": [["Mg", 0.3366, 0.7299, 0.1865], ["Mg", 0.4319, 0.802, 0.4481], ["Ge", 0.1845, 0.3976, 0.9154], ["N", 0.6399, 0.4855, 0.5843], ["Ge", 0.8788, 0.1001, 0.5767], ["Mg", 0.4725, 0.381, 0.8546], ["Mg", 0.1582, 0.6816, 0.3411], ["Mg", 0.0384, 0.3004, 0.2655], ["O", 0.1869, 0.3122, 0.1899], ["O", 0.0479, 0.6982, 0.2106], ["Mg", 0.4589, 0.5239, 0.6135], ["Mg", 0.2254, 0.8297, 0.5709], ["Mg", 0.6103, 0.3438, 0.0311], ["O", 0.341, 0.5355, 0.4955], ["O", 0.4494, 0.5965, 0.7647], ["Mg", 0.9247, 0.3809, 0.8718], ["Mg", 0.4785, 0.9976, 0.5429], ["O", 0.378, 0.8831, 0.6205], ["Mg", 0.8269, 0.0147, 0.3398], ["Ge", 0.2992, 0.4108, 0.2387], ["N", 0.3647, 0.3194, 0.3481], ["O", 0.5408, 0.4942, 0.971], ["N", 0.2706, 0.5641, 0.2419], ["O", 0.9928, 0.996, 0.8559], ["O", 0.5422, 0.5269, 0.2665], ["Ge", 0.9328, 0.8546, 0.9267], ["Mg", 0.5654, 0.8857, 0.2791], ["O", 0.4477, 0.2322, 0.9435], ["O", 0.2703, 0.7716, 0.421], ["O", 0.8991, 0.2221, 0.8726], ["Mg", 0.0475, 0.0402, 0.4174], ["Mg", 0.4277, 0.1869, 0.646], ["O", 0.0946, 0.2053, 0.3844], ["Mg", 0.1965, 0.5703, 0.5607], ["O", 0.4713, 0.7459, 0.2866], ["O", 0.398, 0.3844, 0.1255], ["O", 0.6068, 0.8988, 0.1121], ["Mg", 0.2681, 0.9919, 0.1054], ["Mg", 0.9338, 0.0608, 0.1392], ["N", 0.0637, 0.7707, 0.9008], ["O", 0.9415, 0.3963, 0.5108], ["O", 0.6723, 0.3562, 0.3718], ["Mg", 0.4278, 0.5947, 0.3678], ["Mg", 0.3856, 0.5323, 0.05], ["O", 0.0712, 0.4413, 0.8151], ["Mg", 0.7793, 0.2493, 0.749], ["Mg", 0.9761, 0.4976, 0.3905], ["Mg", 0.2908, 0.5854, 0.8147], ["O", 0.8998, 0.9512, 0.5193], ["Mg", 0.7769, 0.3726, 0.5151], ["Mg", 0.5235, 0.3622, 0.2679], ["O", 0.7251, 0.6028, 0.8345], ["N", 0.9608, 0.6444, 0.7102], ["O", 0.642, 0.3194, 0.8506], ["Mg", 0.0581, 0.8689, 0.1757], ["Mg", 0.5547, 0.6453, 0.884], ["Mg", 0.6497, 0.1141, 0.5938], ["O", 0.4339, 0.6963, 0.0513], ["Ge", 0.6501, 0.6312, 0.5545], ["Mg", 0.3129, 0.378, 0.4958], ["Mg", 0.4695, 0.1288, 0.327], ["O", 0.0897, 0.8767, 0.6694], ["Mg", 0.1201, 0.5535, 0.1471], ["O", 0.3283, 0.1006, 0.2148], ["O", 0.825, 0.1514, 0.4457], ["O", 0.838, 0.588, 0.3796], ["Ge", 0.8152, 0.6979, 0.7484], ["N", 0.1642, 0.2476, 0.9211], ["O", 0.1666, 0.3937, 0.5853], ["Mg", 0.5748, 0.1545, 0.8607], ["Mg", 0.2505, 0.314, 0.7061], ["O", 0.1056, 0.0262, 0.0734], ["Mg", 0.7612, 0.8302, 0.1691], ["Ge", 0.0854, 0.7403, 0.7436], ["N", 0.7934, 0.0702, 0.7025], ["Mg", 0.2798, 0.9277, 0.3441], ["Mg", 0.2413, 0.1991, 0.3127], ["N", 0.0208, 0.1406, 0.6238], ["N", 0.8204, 0.8383, 0.8165], ["O", 0.309, 0.4154, 0.8237], ["Mg", 0.8984, 0.3818, 0.1112], ["O", 0.6841, 0.0561, 0.9428], ["N", 0.5636, 0.205, 0.1862], ["O", 0.7274, 0.8791, 0.3295], ["O", 0.992, 0.4601, 0.2313], ["Mg", 0.0441, 0.1658, 0.8056], ["Mg", 0.566, 0.3244, 0.516], ["N", 0.5154, 0.6878, 0.5335], ["O", 0.4478, 0.9588, 0.3776], ["N", 0.5258, 0.074, 0.7208], ["O", 0.194, 0.989, 0.4707], ["Mg", 0.7083, 0.5079, 0.2811], ["Mg", 0.721, 0.2417, 0.255], ["Mg", 0.8946, 0.637, 0.2256], ["O", 0.0666, 0.6156, 0.4646], ["N", 0.2148, 0.6786, 0.694], ["Mg", 0.3086, 0.1512, 0.8853], ["Mg", 0.4624, 0.7544, 0.6942], ["Mg", 0.056, 0.2778, 0.5269], ["Mg", 0.7493, 0.8631, 0.4948], ["O", 0.2337, 0.8586, 0.1979], ["O", 0.506, 0.1606, 0.4917], ["Mg", 0.8357, 0.0719, 0.8787], ["Mg", 0.6782, 0.8847, 0.9509], ["Mg", 0.9894, 0.4639, 0.6654], ["Mg", 0.6509, 0.0692, 0.1083], ["O", 0.6321, 0.9464, 0.5596], ["O", 0.9668, 0.2327, 0.1365], ["Mg", 0.0389, 0.588, 0.9129], ["O", 0.7824, 0.096, 0.2037], ["Mg", 0.4128, 0.2153, 0.1072], ["N", 0.319, 0.9742, 0.9368], ["Mg", 0.3914, 0.9768, 0.7679], ["Mg", 0.915, 0.662, 0.5214], ["O", 0.6906, 0.2701, 0.6112], ["Mg", 0.4426, 0.8512, 0.9732], ["Mg", 0.7568, 0.5531, 0.0144], ["Mg", 0.1133, 0.1969, 0.0709], ["N", 0.5501, 0.8231, 0.8391], ["Mg", 0.6951, 0.4526, 0.7466], ["O", 0.4211, 0.351, 0.6241], ["N", 0.7687, 0.7197, 0.5972], ["Mg", 0.5665, 0.663, 0.1687], ["O", 0.8495, 0.4038, 0.73], ["Mg", 0.9331, 0.938, 0.6988], ["N", 0.8812, 0.8994, 0.0603], ["Mg", 0.6441, 0.9422, 0.7291], ["Mg", 0.1707, 0.0546, 0.6195], ["N", 0.7403, 0.657, 0.1497], ["N", 0.2751, 0.1422, 0.715], ["N", 0.2001, 0.5348, 0.9868], ["O", 0.9166, 0.4971, 0.9905], ["O", 0.7364, 0.3945, 0.1329], ["O", 0.9828, 0.9778, 0.2811], ["Mg", 0.1464, 0.9418, 0.9217]]}, "structure_after_r2scan": {"lattice_angstrom": [[12.143, -0.295, 0.155], [-0.295, 11.665, 0.054], [0.155, 0.054, 11.634]], "sites_fractional": [["Mg", 0.341, 0.7221, 0.1904], ["Mg", 0.4204, 0.8035, 0.4515], ["Ge", 0.1793, 0.3976, 0.9105], ["N", 0.6163, 0.4942, 0.5984], ["Ge", 0.8801, 0.0993, 0.5881], ["Mg", 0.4634, 0.3714, 0.8467], ["Mg", 0.1608, 0.6881, 0.3436], ["Mg", 0.0458, 0.2979, 0.2543], ["O", 0.1932, 0.2972, 0.1854], ["O", 0.0495, 0.7038, 0.2116], ["Mg", 0.4523, 0.5286, 0.6255], ["Mg", 0.2364, 0.8067, 0.5931], ["Mg", 0.6085, 0.349, 0.0231], ["O", 0.3452, 0.5404, 0.5032], ["O", 0.4387, 0.6174, 0.7657], ["Mg", 0.9268, 0.3774, 0.8815], ["Mg", 0.4934, 0.9982, 0.5436], ["O", 0.3843, 0.8768, 0.6198], ["Mg", 0.8192, 0.0269, 0.343], ["Ge", 0.2925, 0.4066, 0.2428], ["N", 0.3585, 0.3139, 0.3496], ["O", 0.5288, 0.488, 0.9577], ["N", 0.2607, 0.559, 0.2491], ["O", 0.0015, 0.994, 0.8526], ["O", 0.5522, 0.5281, 0.2749], ["Ge", 0.9293, 0.8584, 0.9207], ["Mg", 0.5699, 0.8841, 0.2905], ["O", 0.4306, 0.2257, 0.9403], ["O", 0.2622, 0.7868, 0.4303], ["O", 0.8958, 0.2161, 0.8841], ["Mg", 0.0392, 0.0432, 0.4122], ["Mg", 0.4319, 0.1869, 0.6405], ["O", 0.0786, 0.2104, 0.3821], ["Mg", 0.1933, 0.5559, 0.5599], ["O", 0.4689, 0.7439, 0.2899], ["O", 0.3957, 0.3911, 0.1305], ["O", 0.611, 0.8965, 0.1236], ["Mg", 0.2748, 0.9825, 0.1007], ["Mg", 0.918, 0.0647, 0.135], ["N", 0.0534, 0.7688, 0.8998], ["O", 0.9456, 0.3933, 0.5181], ["O", 0.6877, 0.3577, 0.3711], ["Mg", 0.4495, 0.5968, 0.3818], ["Mg", 0.3831, 0.5285, 0.0368], ["O", 0.0677, 0.4429, 0.8159], ["Mg", 0.775, 0.2469, 0.7657], ["Mg", 0.9777, 0.4955, 0.3898], ["Mg", 0.2866, 0.5909, 0.8147], ["O", 0.9012, 0.9564, 0.5195], ["Mg", 0.7987, 0.3247, 0.4906], ["Mg", 0.5109, 0.3671, 0.2605], ["O", 0.7263, 0.5995, 0.8354], ["N", 0.9518, 0.6453, 0.6987], ["O", 0.6345, 0.3116, 0.8535], ["Mg", 0.0722, 0.8777, 0.1853], ["Mg", 0.5611, 0.6399, 0.8751], ["Mg", 0.6557, 0.1249, 0.5951], ["O", 0.4358, 0.6923, 0.0531], ["Ge", 0.6462, 0.635, 0.5548], ["Mg", 0.3231, 0.3769, 0.5015], ["Mg", 0.4661, 0.1348, 0.3279], ["O", 0.0992, 0.8746, 0.6607], ["Mg", 0.121, 0.5548, 0.1513], ["O", 0.328, 0.0929, 0.2171], ["O", 0.8235, 0.1573, 0.4599], ["O", 0.8477, 0.587, 0.3754], ["Ge", 0.8141, 0.697, 0.744], ["N", 0.1608, 0.243, 0.9073], ["O", 0.1785, 0.3801, 0.5844], ["Mg", 0.5609, 0.1501, 0.8654], ["Mg", 0.2502, 0.3009, 0.7107], ["O", 0.1157, 0.0126, 0.0722], ["Mg", 0.7617, 0.838, 0.1719], ["Ge", 0.0743, 0.7342, 0.7399], ["N", 0.7905, 0.0768, 0.7113], ["Mg", 0.2888, 0.9387, 0.3411], ["Mg", 0.232, 0.1799, 0.3287], ["N", 0.0227, 0.1339, 0.6273], ["N", 0.8313, 0.8393, 0.8039], ["O", 0.3049, 0.4189, 0.8216], ["Mg", 0.8993, 0.3787, 0.1148], ["O", 0.6712, 0.0565, 0.9405], ["N", 0.5566, 0.2138, 0.1774], ["O", 0.7279, 0.8828, 0.3342], ["O", 0.997, 0.4529, 0.231], ["Mg", 0.0328, 0.1615, 0.8098], ["Mg", 0.5817, 0.3386, 0.5212], ["N", 0.5255, 0.7029, 0.5239], ["O", 0.4531, 0.9626, 0.3804], ["N", 0.5247, 0.0748, 0.717], ["O", 0.1989, 0.0342, 0.438], ["Mg", 0.713, 0.5139, 0.2857], ["Mg", 0.7084, 0.2556, 0.2382], ["Mg", 0.8967, 0.6464, 0.2229], ["O", 0.0688, 0.6119, 0.4664], ["N", 0.1976, 0.6666, 0.6982], ["Mg", 0.2992, 0.1424, 0.8825], ["Mg", 0.4851, 0.7672, 0.6921], ["Mg", 0.0586, 0.2795, 0.5294], ["Mg", 0.7493, 0.8636, 0.5], ["O", 0.2401, 0.8504, 0.2028], ["O", 0.5186, 0.1708, 0.4893], ["Mg", 0.8287, 0.0621, 0.8896], ["Mg", 0.678, 0.8832, 0.9602], ["Mg", 0.9742, 0.4692, 0.6718], ["Mg", 0.6438, 0.0708, 0.1093], ["O", 0.6417, 0.9547, 0.563], ["O", 0.973, 0.2298, 0.126], ["Mg", 0.047, 0.5876, 0.9215], ["O", 0.773, 0.1079, 0.206], ["Mg", 0.4045, 0.2186, 0.1087], ["N", 0.3184, 0.961, 0.9288], ["Mg", 0.3806, 0.9841, 0.7567], ["Mg", 0.9157, 0.6622, 0.5169], ["O", 0.6987, 0.2841, 0.6185], ["Mg", 0.4401, 0.8406, 0.958], ["Mg", 0.7701, 0.5569, 0.0132], ["Mg", 0.1169, 0.1867, 0.066], ["N", 0.5665, 0.8201, 0.841], ["Mg", 0.6952, 0.4396, 0.7373], ["O", 0.4219, 0.3514, 0.6361], ["N", 0.7695, 0.7161, 0.5924], ["Mg", 0.5689, 0.667, 0.1678], ["O", 0.8461, 0.4037, 0.7494], ["Mg", 0.9506, 0.9368, 0.6941], ["N", 0.8528, 0.9228, 0.036], ["Mg", 0.6467, 0.9549, 0.738], ["Mg", 0.1723, 0.0535, 0.6067], ["N", 0.7447, 0.6614, 0.15], ["N", 0.2817, 0.1289, 0.7078], ["N", 0.1987, 0.5335, 0.9881], ["O", 0.9222, 0.5, 0.997], ["O", 0.7393, 0.396, 0.1221], ["O", 0.9701, 0.9805, 0.2748], ["Mg", 0.1472, 0.9314, 0.9173]]}, "run_times": ["r²SCAN and HSE06 on the channel's crystal in our DFT code (8 atoms): 8 s on 16 vCPUs (Intel Xeon).", "melt, quench and vibrations of the glass with PET-MAD, 6 runs (135 atoms): 2,316 to 2,453 s each on 4 vCPUs (AMD EPYC).", "r²SCAN relaxation of the glass in our DFT code, 6 runs (135 atoms): 157 to 928 s each on 16 vCPUs (Intel Xeon).", "levels of the glass in our DFT code, once with HSE06 and twice with dielectric-dependent PBE0, 6 runs (135 atoms): 361 to 932 s each on 16 vCPUs (AMD EPYC, Intel Xeon).", "melt and quench of the insulator on the channel with PET-MAD, 10 runs (306 atoms): 830 to 3,244 s each on 16 vCPUs (AMD EPYC, Intel Xeon).", "r²SCAN relaxation of the stack in our DFT code, 10 runs (402 atoms): 279 to 950 s each on 16 vCPUs (AMD EPYC, Intel Xeon)."]}